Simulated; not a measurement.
{"material": "amorphous SiO₂/largely crystalline HfO₂ with an oxide layer of 75% Ga and 25% Pr", "family": "dipole layers between amorphous silica and largely crystalline hafnia", "design": {"dopant": "Ga", "codopant": "Pr", "share": 25}, "added_cations_1e14_per_cm2": {"Ga": 5.44, "Pr": 1.81}, "method": "Learned potentials made this structure. NEP89 quenched the two films, and PET-MAD relaxed them, and then, with every mass set to 25 u, melted the middle of the stack at 5000 K, held it at 3200 K for 4.5 ps, cooled it to 1400 K in 9 ps and then to 100 K, and relaxed it. r²SCAN in our DFT code at 500 eV (PAW, Γ point, dipole correction) then relaxed it for up to 12 steps, towards 0.12 eV/Å. Atoms tagged 0 stayed where the potentials put them, and those tagged 2 moved as one body. The undoped stacks' and crystalline oxides' values were calculated beforehand in our DFT code, with the same PAW files. A threshold shift is the vacuum step of a blank, which is the same stack with a layer of HfO₂, less this stack's. The learned potential is poor for open 4f shells, so it melted La in place of Pr, and only the DFT relaxation tells the two apart. There Pr is trivalent, with its 4f electrons held in the core, so their levels are left out of the gap.", "check_against_measurements": "This method missed its check: for six elements, differences between mean shifts were 0.32 V off, where 0.25 was allowed and predicting no change gives 0.44. That supports a large change's direction, and not its size. The other quantities are unchecked. No measured shift was compared for Ga. No measured shift was compared for Pr.", "limits": "There is no silicon channel, gate metal or fixed charge, and the layer was put at the interface by hand. The potentials have no explicit long-range electrostatics. PET-MAD's energies favour large dipoles more than r²SCAN's do, so it probably exaggerates differences between layers. The slab's free faces can set its gap. The melt's height is fixed by an assumed volume for each oxide, which the added thickness mostly repeats.", "note": "This is one small glass. Its step scatters from glass to glass by 0.6 to 1.2 V, depending on the layer, so only the mean of many is a prediction. A state's shares are as our DFT code divides it among the atoms, and another division would give other shares.", "caution": "Some of these results are doubtful; see the notes after them.", "zero_of_the_shifts": "The blank only adds HfO₂ to HfO₂, which should shift nothing, yet its vacuum step lies 0.26 ± 0.05 V from that of the stack with no layer, for an unknown cause. So the zero of these shifts is unsure by about that much, and those from the blank were mostly more negative than the measured ones. This layer's mean shift is negative from the blank and positive from the stack with no layer, so the calculation doesn't show which way it moves a threshold.", "threshold_shift_of_all_cells_V": {"mean": -0.034, "standard_error": 0.068, "cells": 127, "mean_from_the_stack_with_no_layer": 0.227}, "r2SCAN": {"vacuum_step_hafnia_less_silica_eV": -0.138, "slab_gap_eV": 3.696, "highest_filled_state_shares": {"O": 0.95, "Si": 0.0, "Hf": 0.05, "Ga": 0.0, "Pr": 0.0}, "lowest_empty_state_shares": {"O": 0.53, "Si": 0.03, "Hf": 0.13, "Ga": 0.12, "Pr": 0.19}, "threshold_shift_V": -1.412, "largest_force_left_eV_per_angstrom": 0.703, "dopants": {"Ga": {"effective_coordination_number": 4.2, "oxygen_bond_angstrom": 1.874, "share_of_its_oxygens_on_Si": 0.23, "share_of_its_oxygens_on_Hf": 0.73}, "Pr": {"effective_coordination_number": 5.42, "oxygen_bond_angstrom": 2.446, "share_of_its_oxygens_on_Si": 0.67, "share_of_its_oxygens_on_Hf": 0.42}}, "Si_O_Si_bridges": 42, "oxygens_on_one_Si": 12, "O_O_bonds": 0}, "structure_from_the_learned_potentials": {"cell_angstrom": [10.5, 10.5, 29.0], "elements": "O O Si O O O O O O O Si O O O Si Si O O Si Si O O Si Si O O Si O Si Si O Si Si Si Si Si O Si Si O Si O Si O O O O O Si O O O O O O Si O O O O O O O Si O O Si O O O O O Hf O O Hf O O O O O Hf Hf Hf O Hf O O O O Hf O O O Hf O O Hf Hf O O O O O O O Hf O O O Hf Hf Hf O O O O O O O O Hf O O O Hf Hf Hf O Hf O Hf O O Hf O O O O Hf Hf Hf O O Ga O Ga O Pr O O Ga O Ga O Ga O O O Ga O O O Pr", "tags": "01011101001011010000100101111100011100000000010100001111011111011111100021121221221111222221221111221121121221112112212122112112122221121122122111111111111111111111", "positions_angstrom": [[8.918, 8.432, 8.436], [3.407, 7.924, 13.992], [9.775, 1.052, 7.202], [7.96, 10.141, 10.208], [10.208, 8.614, 10.544], [5.74, 0.724, 11.151], [4.837, 8.443, 8.034], [8.736, 4.37, 11.903], [6.283, 1.078, 8.65], [0.777, 1.049, 6.615], [6.694, 7.87, 11.847], [5.702, 6.305, 5.606], [0.595, 0.464, 11.212], [4.858, 6.387, 9.987], [7.134, 6.383, 6.478], [2.833, 9.22, 13.297], [3.78, 4.45, 5.351], [2.109, 9.531, 5.49], [1.842, 8.138, 6.331], [5.511, 2.351, 8.004], [10.076, 9.527, 13.048], [2.535, 3.349, 7.304], [4.111, 5.93, 6.001], [8.033, 3.854, 10.519], [6.579, 3.515, 7.781], [1.852, 8.758, 12.082], [0.498, 1.493, 9.952], [4.406, 4.496, 11.952], [0.445, 9.406, 11.699], [8.706, 8.706, 9.966], [4.159, 5.885, 7.625], [8.142, 3.76, 7.503], [2.794, 3.078, 8.873], [8.445, 2.51, 16.528], [1.351, 3.898, 11.239], [9.855, 5.137, 12.846], [8.94, 2.442, 6.903], [2.239, 0.499, 6.188], [9.228, 8.556, 6.845], [8.087, 7.658, 6.076], [5.133, 6.892, 8.468], [8.111, 5.044, 6.478], [3.501, 2.99, 6.04], [4.367, 2.756, 9.073], [4.866, 2.257, 6.53], [0.135, 2.895, 10.696], [2.849, 6.98, 5.682], [6.579, 4.521, 10.502], [3.508, 9.333, 8.363], [3.264, 0.193, 7.469], [6.653, 6.576, 8.02], [2.259, 8.384, 7.9], [7.856, 7.584, 10.742], [0.649, 5.242, 11.824], [2.049, 3.056, 12.445], [4.661, 9.972, 11.098], [0.204, 7.961, 6.388], [2.274, 4.208, 9.922], [7.792, 2.217, 10.675], [7.227, 8.791, 13.06], [6.102, 6.444, 12.296], [3.984, 10.108, 12.536], [8.663, 4.085, 9.014], [6.998, 0.927, 10.104], [3.603, 9.882, 9.884], [10.37, 4.184, 14.106], [5.434, 5.426, 11.189], [1.94, 1.739, 9.283], [10.028, 2.199, 16.14], [9.102, 10.183, 6.593], [2.8, 1.732, 5.257], [9.939, 0.973, 8.822], [10.237, 8.078, 23.316], [5.141, 0.181, 20.083], [10.459, 2.184, 19.058], [6.736, 2.83, 23.318], [1.403, 4.95, 19.988], [1.489, 4.123, 23.69], [3.236, 1.355, 21.929], [1.516, 0.09, 20.119], [10.235, 9.329, 21.732], [3.237, 2.829, 23.316], [4.551, 1.061, 18.436], [0.871, 7.356, 17.406], [8.166, 8.433, 18.445], [8.765, 9.732, 16.832], [8.487, 1.684, 23.743], [3.236, 6.606, 21.931], [6.738, 6.605, 21.93], [8.485, 9.373, 23.69], [8.487, 5.493, 22.218], [8.482, 0.004, 20.023], [10.238, 6.607, 21.927], [1.486, 1.682, 23.741], [1.296, 4.267, 15.598], [5.619, 2.687, 18.648], [2.778, 7.53, 17.909], [10.102, 4.236, 19.261], [3.237, 8.079, 23.318], [4.986, 1.683, 23.742], [2.862, 2.175, 18.952], [6.635, 5.796, 18.094], [10.236, 1.356, 21.93], [1.901, 2.282, 15.422], [5.379, 7.756, 19.612], [4.987, 6.933, 23.742], [4.549, 6.591, 18.207], [6.736, 9.328, 21.734], [10.236, 4.08, 21.736], [3.125, 0.667, 16.982], [6.52, 9.238, 19.608], [10.472, 9.621, 19.698], [6.738, 8.078, 23.317], [10.052, 8.304, 16.018], [7.421, 8.464, 15.768], [4.982, 4.124, 23.691], [8.483, 4.125, 23.692], [9.34, 6.562, 13.417], [6.737, 1.356, 21.931], [8.313, 3.056, 20.105], [8.489, 6.932, 23.743], [4.986, 0.242, 22.218], [8.749, 10.478, 14.934], [1.611, 6.264, 15.808], [3.236, 4.079, 21.732], [3.136, 4.064, 19.537], [6.738, 4.184, 19.427], [1.485, 0.243, 22.215], [4.912, 5.09, 20.043], [4.986, 5.493, 22.218], [4.986, 9.373, 23.691], [8.485, 0.244, 22.217], [6.736, 4.078, 21.734], [0.371, 7.828, 19.245], [1.29, 1.692, 17.575], [1.485, 9.373, 23.688], [0.048, 10.358, 17.7], [8.509, 5.514, 19.955], [3.237, 9.327, 21.733], [10.237, 2.829, 23.318], [8.872, 8.348, 14.232], [1.486, 5.493, 22.218], [1.485, 6.933, 23.743], [3.611, 4.896, 17.832], [5.635, 8.884, 16.12], [2.137, 10.366, 14.246], [3.638, 3.584, 13.292], [3.153, 4.753, 14.658], [6.512, 0.96, 13.862], [8.378, 3.661, 17.664], [9.948, 5.876, 17.772], [8.301, 6.561, 18.371], [8.059, 1.126, 17.461], [8.695, 1.615, 19.167], [4.831, 7.197, 16.212], [3.427, 0.958, 15.16], [7.547, 2.502, 15.2], [4.44, 2.129, 14.068], [1.098, 3.783, 17.537], [3.37, 6.566, 15.182], [5.559, 8.666, 11.021], [5.775, 9.893, 17.733], [5.04, 10.291, 15.112], [0.131, 1.365, 14.012]]}, "structure_after_r2SCAN": {"cell_angstrom": [10.5, 10.5, 29.0], "elements": "O O Si O O O O O O O Si O O O Si Si O O Si Si O O Si Si O O Si O Si Si O Si Si Si Si Si O Si Si O Si O Si O O O O O Si O O O O O O Si O O O O O O O Si O O Si O O O O O Hf O O Hf O O O O O Hf Hf Hf O Hf O O O O Hf O O O Hf O O Hf Hf O O O O O O O Hf O O O Hf Hf Hf O O O O O O O O Hf O O O Hf Hf Hf O Hf O Hf O O Hf O O O O Hf Hf Hf O O Ga O Ga O Pr O O Ga O Ga O Ga O O O Ga O O O Pr", "tags": "01011101001011010000100101111100011100000000010100001111011111011111100021121221221111222221221111221121121221112112212122112112122221121122122111111111111111111111", "positions_angstrom": [[8.918, 8.432, 8.436], [3.123, 7.933, 14.064], [9.775, 1.052, 7.202], [7.961, 10.172, 10.203], [10.22, 8.713, 10.511], [5.718, 0.724, 11.164], [4.837, 8.443, 8.034], [8.68, 4.478, 11.818], [6.283, 1.078, 8.65], [0.777, 1.049, 6.615], [6.7, 7.887, 11.785], [5.702, 6.305, 5.606], [0.554, 0.572, 11.241], [4.819, 6.396, 9.973], [7.134, 6.383, 6.478], [2.751, 9.224, 13.27], [3.78, 4.45, 5.351], [2.109, 9.531, 5.49], [1.842, 8.138, 6.331], [5.511, 2.351, 8.004], [10.036, 9.619, 13.031], [2.535, 3.349, 7.304], [4.111, 5.93, 6.001], [7.976, 3.886, 10.495], [6.579, 3.515, 7.781], [1.821, 8.819, 11.994], [0.484, 1.551, 9.941], [4.352, 4.555, 11.978], [0.418, 9.502, 11.693], [8.716, 8.743, 9.96], [4.159, 5.885, 7.625], [8.142, 3.76, 7.503], [2.794, 3.078, 8.873], [8.342, 2.872, 16.325], [1.308, 3.98, 11.172], [9.825, 5.212, 12.754], [8.94, 2.442, 6.903], [2.239, 0.499, 6.188], [9.228, 8.556, 6.845], [8.087, 7.658, 6.076], [5.133, 6.892, 8.468], [8.111, 5.044, 6.478], [3.501, 2.99, 6.04], [4.367, 2.756, 9.073], [4.866, 2.257, 6.53], [0.097, 2.976, 10.611], [2.849, 6.98, 5.682], [6.499, 4.509, 10.468], [3.508, 9.333, 8.363], [3.264, 0.193, 7.469], [6.653, 6.576, 8.02], [2.259, 8.384, 7.9], [7.907, 7.592, 10.732], [0.602, 5.337, 11.71], [1.993, 3.125, 12.364], [4.672, 9.933, 11.09], [0.204, 7.961, 6.388], [2.262, 4.245, 9.864], [7.753, 2.241, 10.696], [7.172, 8.839, 12.992], [6.1, 6.472, 12.242], [4.032, 9.952, 12.542], [8.663, 4.085, 9.014], [6.977, 0.939, 10.119], [3.601, 9.891, 9.88], [10.291, 4.161, 13.915], [5.384, 5.442, 11.187], [1.938, 1.745, 9.281], [9.934, 2.656, 15.958], [9.102, 10.183, 6.593], [2.8, 1.732, 5.257], [9.939, 0.973, 8.822], [9.976, 8.346, 23.049], [5.005, 0.36, 19.788], [10.186, 2.411, 18.975], [6.475, 3.099, 23.052], [1.177, 5.259, 19.792], [1.228, 4.392, 23.424], [2.975, 1.623, 21.662], [1.176, 0.414, 19.679], [9.974, 9.598, 21.466], [2.975, 3.097, 23.05], [4.577, 1.275, 18.146], [0.673, 7.481, 17.067], [8.204, 8.566, 18.452], [8.419, 10.006, 16.672], [8.226, 1.953, 23.476], [2.975, 6.874, 21.664], [6.476, 6.873, 21.664], [8.224, 9.642, 23.424], [8.226, 5.761, 21.951], [8.227, 0.216, 19.778], [9.976, 6.876, 21.66], [1.224, 1.951, 23.474], [1.049, 4.196, 15.632], [5.636, 2.887, 18.288], [2.699, 7.626, 17.083], [9.887, 4.424, 19.17], [2.976, 8.348, 23.051], [4.725, 1.951, 23.475], [2.963, 2.323, 18.922], [6.486, 6.029, 17.885], [9.975, 1.625, 21.663], [1.817, 2.333, 15.201], [5.019, 8.038, 19.282], [4.726, 7.201, 23.476], [4.52, 6.709, 17.896], [6.474, 9.597, 21.467], [9.974, 4.348, 21.469], [3.019, 0.75, 16.909], [6.362, 9.364, 19.401], [10.185, 9.639, 19.417], [6.477, 8.346, 23.051], [9.899, 8.557, 15.898], [7.379, 8.49, 15.671], [4.721, 4.392, 23.424], [8.222, 4.393, 23.426], [9.315, 6.638, 13.349], [6.476, 1.624, 21.664], [8.059, 3.248, 19.96], [8.228, 7.201, 23.476], [4.725, 0.511, 21.951], [8.528, 10.685, 14.803], [1.132, 6.177, 15.626], [2.975, 4.348, 21.466], [2.85, 4.298, 19.223], [6.558, 4.388, 19.225], [1.224, 0.512, 21.948], [4.683, 5.3, 19.744], [4.725, 5.762, 21.952], [4.724, 9.642, 23.424], [8.224, 0.512, 21.951], [6.475, 4.346, 21.468], [0.57, 8.047, 18.964], [1.22, 1.611, 17.944], [1.223, 9.642, 23.422], [-0.261, 10.561, 17.551], [8.274, 5.73, 19.76], [2.975, 9.596, 21.467], [9.975, 3.097, 23.052], [8.826, 8.403, 14.139], [1.224, 5.762, 21.952], [1.224, 7.201, 23.476], [3.443, 5.097, 17.534], [5.58, 8.931, 15.866], [2.059, 10.452, 14.1], [3.487, 3.736, 13.344], [2.912, 4.832, 14.702], [6.386, 1.194, 13.796], [8.241, 3.975, 17.52], [9.816, 6.044, 17.65], [8.167, 6.725, 18.134], [7.955, 1.474, 17.206], [8.434, 1.839, 18.963], [4.908, 7.238, 15.963], [3.271, 1.062, 15.064], [7.433, 2.837, 15.001], [4.328, 2.244, 14.029], [1.185, 3.748, 17.651], [3.044, 6.656, 15.353], [5.616, 8.674, 10.876], [6.07, 10.095, 17.46], [4.946, 10.423, 15.054], [0.078, 1.524, 13.905]]}, "notes_on_the_results": {"known_limit": "Where our DFT code holds a lanthanide's 4f shell in the core, it uses pslibrary's PAW files with an added f projector. That projector was set by agreement with VASP, so a repeat in VASP isn't wholly independent. "}, "run_times": ["melt and quench of 2 cells with the learned potential PET-MAD, 64 runs (164 atoms): 2,189 to 5,315 s each on 4 vCPUs (AMD EPYC, Intel Xeon).", "r²SCAN relaxation in our DFT code, 127 runs (164 atoms): 112 to 1,288 s each on 16 vCPUs (AMD EPYC, Intel Xeon).", "HSE06 single point in our DFT code, 4 runs (164 atoms): 423 to 804 s each on 16 vCPUs (AMD EPYC, Intel Xeon).", "r²SCAN relaxation in our DFT code (164 atoms): 599 s on 16 vCPUs (AMD EPYC)."]}